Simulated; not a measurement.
{"step": "CH2OH* → CH2* + OH*", "face": "Ru(10-11)", "about": "Part of a network of reactions for the thermal atomic layer deposition of Ru on itself. The slab was cut from the crystal at rev-vdW-DF2's lattice (a = 2.711, c = 4.276 Å), and is 6.5 Å thick, with its lowest 50% of atoms held. In rev-vdW-DF2 its surface energy is 10% above that of the lowest face that was tried, (0001). In rev-vdW-DF2's tests of this slab with Cl, CO and an adatom, a finer k-mesh than the energies' moved an energy of adsorption by up to 0.02 eV (1.0%), a wider cell (where the site was the same) by 0.008 eV (0.4%), and more held layers by 0.09 eV (4.8%), where the percentages are of those energies' mean size.", "method": "Plane-wave PAW DFT in our DFT code. rev-vdW-DF2 made the structures and vibrations, from starts that learned potentials proposed, and r²SCAN+rVV10, optB88-vdW and RPBE are single points on those structures. optB88-vdW is close kin to rev-vdW-DF2, so their agreement shows little, and RPBE has no dispersion, so it binds large fragments too weakly. A star marks what is adsorbed. Each fragment is alone in its cell on a clean face, where a film that grows is crowded and rough. Energies are electronic, with no zero-point energy unless they say so. The slab is Ru56, with its lowest 28 atoms held, in a cell of 0.93 nm² by 22.5 Å, with a dipole correction. Its k-mesh is 2×2 shifted for structures and 3×3 for energies, which are extrapolated from a Gaussian smearing of 0.2 eV. Each energy had a search for lower electronic states. rev-vdW-DF2's also tested for a magnet, and the other methods have spin only where it found one. Wavenumbers are with the slab held still, so by the reduced mass the stretch of a bond to one of its atoms is too low, by up to about half where that atom is much the lighter. Reactants and products are each at their lowest found, and apart, from runs that aren't among those timed here. Atoms count as bonded within 1.22 times the sum of their covalent radii plus 0.1 Å, and hollows of different stacking aren't told apart.", "search": "The learned potential PET-MAD began 18 scans and 40 guesses with the bonds half made, and refined the lowest, which it also tried at 24 other places. Another learned potential climbed from 32 copies of the lowest tops. DFT tried 3 of the lowest paths, and a lower one may exist. Moves between sites and conformers are taken to be faster than the step. One calculator jumped between all these structures, which is the likely cause of any warning on its trajectory's energy.", "known_errors": ["Against 15 barriers of small molecules on Ru, Rh, Ir and NiAl, derived from measurements (three are those of functionals that match molecular beams, one of them RPBE), the mean absolute error was 0.41 eV (46% of the mean size) in rev-vdW-DF2, 0.50 (55%) in r²SCAN+rVV10, 0.35 (39%) in optB88-vdW and 0.16 (18%) in RPBE. On average rev-vdW-DF2 put the 7 from the gas 0.56 eV (77%) too low, the 5 splittings on the surface 0.29 eV (31%) too low and the 3 recombinations 0.28 eV (22%) too high. In rev-vdW-DF2, 29 differences between them of over 0.2 eV (0.87 on average) were 58% off, and 86% had the right sign. So rev-vdW-DF2 missed our pass mark (0.2 eV and 25%, with differences under 50% off and 85% right in sign). RPBE met it. Trends between faces are barely tested. No measured case had a halogen, a precursor or a large ligand, or was on Mo or a silicide.", "A random 162 steps were searched again on PET-MAD alone, about three times as hard and from another seed. In rev-vdW-DF2 its top was over 0.1 eV lower (about 14% of a typical barrier) in 24, and that much higher in 11. Only 10 of the lower ones were converged saddles that lead to the products, and those were at most 0.5 eV lower.", "As a test of the program alone, VASP made r²SCAN+rVV10 single points on the same structures for 1099 steps of smaller fragments without spin. Its barriers differed from our DFT code's by a mean 0.004 eV (0.6% of their mean size), and by at most 0.03."], "outcome": "The top is a saddle that was converged on DFT's forces, with a negative curvature along its mode. DFT relaxations from its two sides gave the structures before and after it. Those could stop at 0.05 eV/Å, so either may be a shelf and no true minimum.", "top_above_the_reactants_eV": {"rev-vdW-DF2": 0.47, "r²SCAN+rVV10": 0.48, "optB88-vdW": 0.45, "RPBE": 0.59, "range": "0.14 eV, 28% of their mean size (0.03 eV without RPBE)"}, "reaction_energy_eV": {"rev-vdW-DF2": -1.16, "r²SCAN+rVV10": -1.3, "optB88-vdW": -1.12, "RPBE": -1.03, "range": "0.27 eV, 23% of their mean size (0.18 eV without RPBE)", "signs": "agree"}, "rates": {"about": "By transition-state theory, at kT/h over the highest in free energy of the top and the two sides, with no tunnelling, diffusion or count of equivalent paths. Where two fragments meet, a constant is per site, and is to be multiplied by both coverages. The adsorbate's atoms vibrate harmonically on a rigid slab, with imaginary modes and those under 50 cm⁻¹ raised to that, which understates the entropy of what is loosely bound.", "°C": [200, 300, 400], "forward": {"rev-vdW-DF2_zero_point_change_to_the_top_eV": -0.1, "rev-vdW-DF2_prefactor_over_the_top_at_300_°C_per_s": "5.4e+12", "log10_rate_constant_per_s": {"rev-vdW-DF2": [8.7, 9.5, 10.0], "r²SCAN+rVV10": [8.6, 9.4, 9.9], "optB88-vdW": [9.0, 9.7, 10.2], "RPBE": [7.5, 8.4, 9.1], "range": [1.5, 1.3, 1.1], "range_without_RPBE": [0.4, 0.3, 0.3]}}, "backward": {"rev-vdW-DF2_zero_point_change_to_the_top_eV": 0.02, "rev-vdW-DF2_prefactor_over_the_top_at_300_°C_per_s": "5.2e+12", "log10_rate_constant_per_s": {"rev-vdW-DF2": [-5.0, -1.9, 0.3], "r²SCAN+rVV10": [-6.5, -3.2, -0.8], "optB88-vdW": [-4.2, -1.3, 0.8], "RPBE": [-4.8, -1.8, 0.4], "range": [2.3, 1.9, 1.6], "range_without_RPBE": [2.3, 1.9, 1.6]}}}, "in_rev-vdW-DF2": {"apart": {"CH2OH*": "C to 2 Ru; H to 1 Ru; O to 1 Ru", "CH2*": "C to 3 Ru; H to 1 Ru", "OH*": "O to 3 Ru"}, "along_the_path": {"before": {"eV_against_the_top_on_the_structures_mesh": -0.21, "parting_C1–O4_Å": 1.49, "bonded": "C to 2 Ru; H to 1 Ru; O to 1 Ru"}, "top": {"eV_against_the_top_on_the_structures_mesh": 0.0, "parting_C1–O4_Å": 1.86, "bonded": "C to 2 Ru; H to 1 Ru; O to 2 Ru"}, "after": {"eV_against_the_top_on_the_structures_mesh": -1.34, "parting_C1–O4_Å": 4.05, "bonded": "C to 4 Ru; H to 1 Ru; O to 2 Ru"}}, "at_the_top": {"bonds_to_the_slab_Å": {"C1–Ru(s)": [2.01, 2.2], "H3–Ru(s)": [1.88], "O4–Ru(s)": [2.17, 2.21]}, "own_bonds_Å": {"C1–H2": 1.1, "C1–H3": 1.18, "O4–H5": 0.98}, "bader_charge_e": -0.52, "bader_charges_e": {"C1": -0.2, "H2": 0.09, "H3": 0.03, "O4": -1.0, "H5": 0.56}, "work_function_eV": {"clean": 5.2, "with_it": 4.4}, "d_band_centre_of_the_bonded_atoms_when_clean_eV": -1.38, "largest_move_of_a_slab_atom_Å": 0.11, "wavenumbers_cm-1": "419i 212 239 291 360 492 507 577 714 780 939 1452 2186 2976 3535", "structure_Å": "C1 0.00 0.00 1.51; H2 -0.38 0.16 2.53; H3 1.16 0.17 1.63; O4 0.10 -1.85 1.53; H5 0.21 -2.34 2.38; Ru(s) 1.29 0.42 -0.22; Ru(s) -1.37 0.43 0.10; Ru(s) 1.29 -2.32 -0.27; Ru(s) -1.42 -2.33 0.06"}}, "run_times": ["a search for a fragment's poses with the learned potential PET-MAD (61 atoms): 174 s on 16 vCPUs (AMD EPYC).", "a search for a step's saddles with the learned potential PET-MAD (61 atoms): 626 s on 16 vCPUs (Intel Xeon).", "rev-vdW-DF2 search for a saddle and its ends in our DFT code, with the learned potential PET-MAD choosing the steps (61 atoms): 661 s on 16 vCPUs (AMD EPYC).", "rev-vdW-DF2 relaxation of a slab in our DFT code (56 atoms): 27 s on 16 vCPUs (AMD EPYC).", "rev-vdW-DF2 single point on a slab in our DFT code, with a search for lower electronic states, 3 runs (56 to 61 atoms): 19 to 243 s each on 16 vCPUs (AMD EPYC).", "r²SCAN+rVV10 single point on a slab in our DFT code, with a search for lower electronic states, 2 runs (56 to 61 atoms): 133 to 134 s each on 16 vCPUs (AMD EPYC, Intel Xeon).", "optB88-vdW single point on a slab in our DFT code, with a search for lower electronic states, 2 runs (56 to 61 atoms): 45 to 99 s each on 16 vCPUs (AMD EPYC, Intel Xeon).", "RPBE single point on a slab in our DFT code, with a search for lower electronic states, 2 runs (56 to 61 atoms): 28 to 65 s each on 16 vCPUs (AMD EPYC, Intel Xeon).", "searches for saddles and their ends with a learned potential, and not DFT (61 atoms): 5 s on one shared H100.", "rev-vdW-DF2 force constants of an adsorbate by finite differences in our DFT code (61 atoms): 428 s on 16 vCPUs (Intel Xeon)."]}